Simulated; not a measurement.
{"series": "Knocking atoms off Si(110), with one H on each top Si atom, then modified (H replaced by F: 12 in the cell, or 9.6 per nm²), along the normal", "what_changes": "the kicked atoms", "about": "These values are gathered from the members' own records, and the series may have further members that aren't given here. A pair of members is compared in the methods that have both. The methods disagree on it if two put it in opposite orders, each by more than any stated margin, and it's otherwise too close to tell if one is within that margin. Signs are counted likewise. A percentage is null where the mean size is within the margin. Agreement between methods doesn't show that they're right.", "quantities": [{"quantity": "the least kick that takes it off, in eV", "methods_and_checks": ["Molecular dynamics in r²SCAN in VASP, on few k-points, with each threshold found to within 3%. Where surfaces are compared, each has one site, chosen for its few bonds to the host, and beside a foreign atom if any is. It needn't be the easiest site. A group's atoms all get the same velocity, and the threshold for a recoil of just one of them could be quite different. A sample was searched again in other functionals. Three thresholds in r²SCAN were checked against electron-beam damage. A threshold's largest part is the energy to free an atom, which was checked by 24 elements' cohesive energies, without zero-point or spin–orbit terms. In r²SCAN those are a mean of 0.36 eV (6%) off, and the differences between elements 0.51 eV (25%), of which 94% have the right sign. The three thresholds meet the marks that were set beforehand, but those differences miss theirs, of 20%, so a comparison between elemental solids is rough."], "members": [{"member": "F from atom 72, with 1 bond to Si", "r²SCAN": 7.05}, {"member": "SiF from atom 60, with 3 bonds to Si", "r²SCAN": 8.48}]}, {"quantity": "the frozen removal energy, in eV", "methods_and_checks": ["In VASP, on few k-points. The energy to take the kicked atoms far away with every atom frozen, theirs and the slab's, as single points on the r²SCAN structure. The slab and the free atoms are each neutral, and each the lowest that a few starting spins led to. The other methods start from r²SCAN's electronic states, and only rVV10 has long-range dispersion. Nothing relaxes, so it's more than a desorption energy. It can't be measured."], "members": [{"member": "F from atom 72, with 1 bond to Si", "r²SCAN": 5.64, "r²SCAN+rVV10": 5.69, "PBEsol": 6.0, "RPBE": 5.4, "HSE06": 5.52}, {"member": "SiF from atom 60, with 3 bonds to Si", "r²SCAN": 6.35, "r²SCAN+rVV10": 6.55, "PBEsol": 6.22, "RPBE": 5.46, "HSE06": 6.35}], "agreement": {"margin": 0.1, "all methods": {"on_each_member's_sign": {"agree": 2, "disagree": 0}, "on_each_pair's_order": {"agree": 0, "disagree": 0, "too_close_to_tell": 1}}, "r²SCAN+rVV10 against r²SCAN": {"on_each_member's_sign": {"agree": 2, "disagree": 0}, "on_each_pair's_order": {"agree": 1, "disagree": 0}, "mean_difference": 0.125, "mean_absolute_difference_as_percent_of_the_mean_size": 2.1, "mean_absolute_difference_in_changes_between_members_as_percent_of_their_mean_size": 21.1}, "PBEsol against r²SCAN": {"on_each_member's_sign": {"agree": 2, "disagree": 0}, "on_each_pair's_order": {"agree": 1, "disagree": 0}, "mean_difference": 0.115, "mean_absolute_difference_as_percent_of_the_mean_size": 4.1, "mean_absolute_difference_in_changes_between_members_as_percent_of_their_mean_size": 69.0}, "RPBE against r²SCAN": {"on_each_member's_sign": {"agree": 2, "disagree": 0}, "on_each_pair's_order": {"agree": 0, "disagree": 0, "too_close_to_tell": 1}, "mean_difference": -0.565, "mean_absolute_difference_as_percent_of_the_mean_size": 9.4, "mean_absolute_difference_in_changes_between_members_as_percent_of_their_mean_size": 91.5}, "HSE06 against r²SCAN": {"on_each_member's_sign": {"agree": 2, "disagree": 0}, "on_each_pair's_order": {"agree": 1, "disagree": 0}, "mean_difference": -0.06, "mean_absolute_difference_as_percent_of_the_mean_size": 1.0, "mean_absolute_difference_in_changes_between_members_as_percent_of_their_mean_size": 16.9}}}]}